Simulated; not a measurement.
{"formula": "Sr4Pd3Ag", "space_group": "Pmm2", "property": "relaxed structure and formation energy", "method": {"name": "r²SCAN", "program": "dft", "known_error": "On alloys and other crystals with few anions or none in our tests, it missed measured formation enthalpies by 0.05 eV per atom and volumes by 1.5% on average. Its competing phases and elements may have used one too. Put on one zero, their energies agreed within 0.13 meV per atom in nine of ten, but about one magnetic run in fifty ended in another state."}, "notes": ["A learned potential took the relaxation's first steps, and DFT finished it. No distortion of lower symmetry was looked for, except any that an order of spins or orbitals brings, so the crystal may be unstable against one.", "The hull is built from a list of measured and predicted phases of these elements, in the same method. Most of those were relaxed by a learned potential and then loosely by DFT, which in a few left the potential's cell as it was.", "In our tests the cohesive energies of 22 transition metals missed by 0.4 eV per atom on average, and a compound carries its elements' errors in proportion.", "The states at the Fermi level are averaged over about 0.1 eV.", "A label such as Sr1 counts that element's sites, in the structure's order.", "The formation energy is relative to fcc Sr (ferromagnetic in r²SCAN, unlike the real metal; the moments lower that metal by about 8 meV per Sr atom), fcc Pd (ferromagnetic in r²SCAN, unlike the real metal; the moments lower that metal by about 10 meV per Pd atom) and fcc Ag.", "Our list of phases has no other structure of this formula, so none was compared."], "structure": {"cell": {"a": 4.272, "b": 4.585, "c": 11.514}, "sites": [["Sr", "1a", 0, 0, 0], ["Sr", "1b", 0, 0.5, 0.2912], ["Sr", "1c", 0.5, 0, 0.5072], ["Sr", "1d", 0.5, 0.5, 0.772], ["Pd", "1a", 0, 0, 0.7148], ["Pd", "1b", 0, 0.5, 0.5699], ["Pd", "1c", 0.5, 0, 0.2142], ["Ag", "1d", 0.5, 0.5, 0.0758]], "relaxed_in": "r²SCAN", "before_relaxation": {"source": "a calculated one from the Alexandria database", "space_group": "Pmm2", "cell": {"a": 4.287, "b": 4.628, "c": 11.581}, "sites": [["Sr", "1a", 0, 0, 0], ["Sr", "1b", 0, 0.5, 0.2902], ["Sr", "1c", 0.5, 0, 0.5058], ["Sr", "1d", 0.5, 0.5, 0.7724], ["Pd", "1a", 0, 0, 0.7155], ["Pd", "1b", 0, 0.5, 0.5689], ["Pd", "1c", 0.5, 0, 0.2154], ["Ag", "1d", 0.5, 0.5, 0.0734]]}}, "values": {"formation_energy_eV_per_atom": -0.535, "energy_above_hull_meV_per_atom": 0, "cohesive_energy_eV_per_atom": 3.33, "band_gap_eV": 0.0, "states_at_fermi_level_per_eV_per_atom": 0.35, "unenhanced_sommerfeld_coefficient_mJ_per_K2_per_mol_of_atoms": 0.83, "density_g_per_cm3": 5.73, "volume_Å3_per_atom": 28.19, "magnetic_order": "none", "dimensions_of_bonding": 3, "is_polar": true, "nearest_neighbours_Å": {"Pd–Ag": 2.79, "Pd–Pd": 2.83, "Sr–Pd": 3.16, "Sr–Ag": 3.25}, "neighbours": {"Sr1": "4 Ag at 3.25 Å, 3 Pd (2 at 3.26 and 1 at 3.28 Å) and 6 Sr (2 at 4.06 and 4 at 4.09 Å)", "Sr2": "5 Pd (1 at 3.21 and 4 at 3.26 Å), 2 Ag at 3.27 Å and 6 Sr (4 at 4.00 and 2 at 4.06 Å)", "Sr3": "7 Pd (2 at 3.21, 4 at 3.22 and 1 at 3.37 Å) and 6 Sr (2 at 3.81 and 4 at 4.00 Å)", "Sr4": "6 Pd (2 at 3.16 and 4 at 3.20 Å), 1 Ag at 3.50 Å and 6 Sr (2 at 3.81 and 4 at 4.09 Å)", "Pd1 and Pd2": "2 Pd at 2.83 Å (108° apart) and 7 Sr at 3.16 to 3.28 Å", "Pd3": "2 Ag at 2.79 Å (110° apart) and 7 Sr (6 at 3.26 and 1 at 3.37 Å)", "Ag": "2 Pd at 2.79 Å (110° apart) and 7 Sr (4 at 3.25, 2 at 3.27 and 1 at 3.50 Å)"}, "lowest_mixture_of_other_formulas": [{"formula": "SrPd", "space_group": "Cmcm", "share_of_atoms": 0.5, "formation_energy_eV_per_atom": -0.606, "structure_is_from": "the Materials Project"}, {"formula": "Sr2PdAg", "space_group": "P2_1/m", "share_of_atoms": 0.5, "formation_energy_eV_per_atom": -0.463, "structure_is_from": "OQMD"}], "energy_above_that_mixture_meV_per_atom": 0}, "notes_on_the_results": {"notes": ["The relaxed crystal is itself among the listed phases, one from Alexandria.", "No lower state came from starting with parallel spins."]}, "run_times": {"relaxation_and_ground_state": ["The learned potential PET-MAD, first guess at the structure, which DFT may not use (8 atoms): 9 s on 4 vCPUs (Intel Xeon).", "r²SCAN single point, 5 runs (8 atoms): from 15 s (128 k-points, light settings) to 42 s (384 k-points) on 4 vCPUs (AMD EPYC), summing to 2.1 min.", "r²SCAN relaxation (8 atoms, 160 k-points, 4 steps): 10 s on 16 vCPUs (AMD EPYC).", "r²SCAN single point with band energies (8 atoms, 210 k-points, bands at 186 k-points): 16 s on 16 vCPUs (AMD EPYC).", "Together these used 16 vCPU-minutes."]}}